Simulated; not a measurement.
{"formula": "Ti3PtC", "space_group": "Cmcm", "property": "optical response and colour of a metal", "method": {"name": "r²SCAN", "program": "dft", "known_error": "In our tests on 21 metals, its reflectance near 633 nm missed the measured one by 4 percentage points in the median, but by 19 to 28 in copper, TiN and AuAl₂, and in an earlier test by 38 in VN."}, "notes": ["The spectrum is that of independent particles, without local fields or spin–orbit coupling. The free electrons' damping isn't calculated, but taken as 0.1 eV. The transitions between bands are smeared by 0.1 eV, and their lifetimes, which would smooth peaks and dips, are left out.", "A reflectance is a flat surface's at normal incidence, and the colour is that of its mirror reflection in daylight. They and ε are means over polarisations. The film is free-standing and has that mean ε, and the sunlight is AM1.5G. The sphere is far smaller than the wavelength, and a value for a range is a mean over photon energy. The dip is the lowest clear local minimum from 390 to 750 nm, and its place is only rough.", "The lowest plasmon is taken as the first energy at which ε₁ rises through zero with an ε₂ under 2, or under 5 if that zero is sharp. The strongest peak of energy loss can lie far higher. Over 8 eV ε₁ often grazes zero, so the plasmon can be many eV wide, and another zero could have counted. Its energy hasn't been tested against measurement."], "structure": {"cell": {"a": 3.063, "b": 11.066, "c": 8.33}, "sites": [["Ti", "4c", 0, 0.0498, 0.25], ["Ti", "8f", 0, 0.3754, 0.0544], ["Pt", "4c", 0, 0.7457, 0.25], ["C", "4a", 0, 0, 0]], "relaxed_in": "r²SCAN", "starting_structure": "a calculated one from the Alexandria database"}, "values": {"unscreened_plasma_energy_of_free_electrons_eV": 3.0, "least_unscreened_plasma_energy_over_polarisations_eV": 1.76, "polarisation_of_plasmon_and_onset": "along a", "lowest_plasmon_eV": 14.58, "interband_onset_eV": null, "reflectance_percent": {"450 nm": 43, "550 nm": 52, "633 nm": 56, "650 nm": 55}, "permittivity_at_633_nm": {"ε1": -0.99, "ε2": 20}, "dip_in_reflectance": {"wavelength_nm": 460, "reflectance_percent": 43}, "interband_ε2": {"0.5 eV": 65, "0.75 eV": 50, "1 eV": 40, "1.25 eV": 35, "1.5 eV": 27, "2 eV": 20, "3 eV": 14, "5 eV": 9.9}, "plasmonic_quality_−ε1/ε2_at_633_nm": 0.05, "colour_CIELAB": {"L*": 77, "a*": 2, "b*": 9, "C*": 9}, "sunlight_absorbed_by_an_opaque_piece_percent": 43, "daylight_through_a_10_nm_film_percent": 27, "width_of_hyperbolic_range_eV": 0.0, "absorption_of_a_small_sphere_in_water_um2_per_um3": {"400 to 700 nm": 15, "700 to 1350 nm": 4.6}, "mean_interband_ε2_from_800_to_2500_nm": 42}, "ground_state": {"method": "r²SCAN", "program": "dft", "energy_above_hull_meV_per_atom": 34, "magnetic_order": "none"}, "notes_on_the_results": {"notes": ["The free electrons' plasma energy is 3.00 eV (4.2 along a, 1.8 along b and 2.4 along c). The plasmon is given for light polarised along a, where the crystal conducts best. That polarisation's ε₁ first rises through zero at 2.54 eV, but with an ε₂ of 14 that is too damped to count as a plasmon. The lowest zero that is sharp, or has little loss, is the plasmon at 14.58 eV.", "For light polarised along a, the ε₂ of the transitions between bands is already over 1 at 0.3 eV, the lowest energy that is looked at, so no onset is given. A clear window, in which it stays under 1 just above the plasmon, is looked for only where the plasmon lies under 5 eV.", "At 633 nm, by axis, ε is −4.2 + 19i along a, 5.3 + 21i along b and −4.1 + 21i along c. Depending on the polarisation, it reflects 58% along a, 51% along b and 59% along c, a contrast of 8 points.", "The absorption of a small sphere of it in water has no strong, clear peak between 0.5 and 5 eV, but rises to 51 μm² per μm³ by 5 eV. The sphere's plasmon needs ε₁ near −3.5 and a small ε₂.", "From 0.3 eV, the lowest energy that is looked at, to 2.53 eV, ε₁ is negative for one polarisation and positive for another, and that is the widest of several such stretches. But to count as hyperbolic it has to be larger in size than ε₂ in both, and no such range is 0.05 eV wide. Within that stretch it comes nearest at 0.38 eV, where ε is −104 + 154i along a, 34 + 52i along b and 13 + 70i along c.", "The remaining notes are on the crystal's structure and ground state.", "The crystal lies 34 meV per atom above another structure of this formula, one from Alexandria in space group R-3c."]}, "run_times": {"this_property": ["r²SCAN single point with independent-particle optics (10 atoms, 432 k-points, 216-point k-mesh for the optics, 145 bands, k·p interpolation between the k-points): 3.2 min on 4 vCPUs (Intel Xeon)."]}}